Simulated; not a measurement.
{"formula": "BaSn5", "space_group": "P6/mmm", "property": "phonon-limited electrical resistivity", "method": {"name": "An attempt at harmonic phonons and their coupling to the electrons by linear response in r²SCAN, without spin–orbit coupling, and then at the Boltzmann equation, whose result our own script scales to the converged plasma energy", "program": "dft", "known_error": "In our tests, several metals that have been made had an imaginary phonon in PBEsol, and of the 48 that didn't, three had one in r²SCAN."}, "notes": ["The DFT code relaxed the crystal again in r²SCAN, where its volume is the same. Linear response gave its harmonic phonons and their coupling to the electrons, on a mesh that stands for a supercell 16 Å wide. The electrons' smearing of 0.4 eV, with which the phonons were calculated, can hide a weak charge-density wave. For the sums over the Fermi surface, the phonons and their coupling were interpolated onto a much denser mesh.", "The remaining notes are on the crystal's structure and ground state.", "A real form can lie above another if it is made at high pressure or temperature. DFT can also misrank two forms, as r²SCAN puts rutile above anatase, and hcp Co above bcc.", "r²SCAN puts grey tin, the reference for Sn, about 0.1 eV per atom too far below white tin, the metal (against the real difference in Mehl et al., arXiv:2010.07168). So a metal's formation energy can be about 0.1 eV too high for each Sn atom, as our fit to measured intermetallics also finds, with a wide scatter. That changes its energy above the hull only where elemental Sn is a competing phase."], "caution": "Some of these results are doubtful; see the notes after them.", "structure": {"cell": {"a": 5.395, "c": 7.233}, "sites": [["Ba", "1a", 0, 0, 0], ["Sn", "1b", 0, 0, 0.5], ["Sn", "4h", "1/3", "2/3", 0.2966]], "relaxed_in": "r²SCAN", "starting_structure": "a calculated one from the Materials Project"}, "values": {"resistivity_300K_microohm_cm": null}, "ground_state": {"method": "r²SCAN", "program": "dft", "energy_above_hull_meV_per_atom": 69, "magnetic_order": "none"}, "notes_on_the_results": {"notes": ["No value is given. Its phonons are real at the calculated wavevectors but come out imaginary between them, as they do in a crystal that is nearly unstable, or on a mesh that is too coarse. There were 2 runs, in which the phonons' mesh, the k-points and the Fermi surface's mesh stood for supercells of the following widths. At 14, 29 and 87 Å, some phonons came out imaginary between the calculated wavevectors, and λ was 1.17. At 16, 32 and 97 Å, some phonons came out imaginary between the calculated wavevectors, and λ was 1.21. No larger mesh was tried, by our limits on a calculation's memory and time.", "The run's numbers follow all the same. They may be far off.", "By the Boltzmann equation, phonons give a perfect crystal 34.4 μΩ cm at 300 K, as the inverse of its mean conductivity. It is 25.5 in the plane of a and b, and 117 along c.", "Carriers, in r²SCAN: a plasma energy of 6.55 eV, 0.43 states per eV per atom at the Fermi level, and a root mean square speed of 1.08 × 10⁶ m/s. The plasma energy is a root mean square over directions. It is 7.66 in the plane of a and b, and 3.39 along c.", "Scattering: λ = 1.21, and λ_tr = 1.31 with each collision counted by how much it turns the current. Half of λ_tr comes from phonons under 5.0 meV. The lifetime, by Drude's formula, is 3.31 fs.", "In μΩ cm, the resistivity is 1207 λ_tr over the square of the plasma energy in eV, times 0.99 for how fully 300 K excites the phonons, and times 0.94 for the rest: the current favours the states that scatter least, and the bands change within kT of the Fermi level. With only the temperature and the phonons' excitation changed, as in Ziman's formula, it rises by 0.338% per K at 300 K, and falls to 8.13 μΩ cm at 77 K, where that formula errs high. Half of the resistivity at 77 K comes from phonons under 4.7 meV.", "The mean free path, weighted by the current, is 3.94 nm. A square wire 8 nm wide along a, the best of three directions at right angles, would have 34.1 μΩ cm, if its walls scatter every electron diffusely. Wires in other directions may differ: in our two tests on cubic metals, they gave up to 7% more in NiAl, and about twice as much in ReO₃.", "By Drude's formula, the resistivity is scaled from the plasma energy on the Fermi surface's mesh to the converged one. The mean free path isn't scaled, and its change with the mesh isn't given. With an eighth of the points on the mesh for the Fermi surface, the resistivity comes out within 1%, and the wire's differs by under 1%. The full mesh's density of states is within 3% of the converged one. These numbers are from the run at 16, 32 and 97 Å. At q = (0.5, 0, 0) and q = (0.5, 0, 0.5) in the reciprocal axes of the cell that is given, where a distortion would double the primitive cell, the phonons are merely interpolated, so an instability there could be missed. The usual correction of the interpolated phonons, from a finer mesh of k-points, couldn't be had, so they are interpolated plainly, which can put λ a fifth or more off.", "The remaining notes are on the crystal's structure and ground state.", "Another structure of this formula, one built by analogy with a form of BaGe₅, in space group Imma, lies 20 meV per atom below the crystal."]}, "run_times": {"this_property": ["r²SCAN single point, 2 runs (6 atoms): 5 s (100 k-points) and 8 s (567 k-points) on 4 vCPUs (AMD EPYC).", "r²SCAN relaxation (6 atoms, 245 k-points, 4 steps): 8 s on 4 vCPUs (AMD EPYC).", "r²SCAN relaxation (6 atoms, 567 k-points, 5 steps): 7 s on 16 vCPUs (Intel Xeon).", "r²SCAN DFPT electron–phonon coupling with its ground state, Boltzmann resistivity and Eliashberg equations (6 atoms, 144 k-points, 18-point q-mesh, 3,888-point fine k- and q-mesh): 7.8 min on 16 vCPUs (Intel Xeon).", "r²SCAN DFPT electron–phonon coupling with its ground state, Boltzmann resistivity and Eliashberg equations (6 atoms, 6×6×6 k-mesh, 3×3×3 q-mesh, 18×18×18 fine k- and q-mesh): 9.5 min on 60 vCPUs (Intel Xeon).", "Together these used 12 vCPU-hours."]}}